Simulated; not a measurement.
{"material": "amorphous Hf₆₃Si₃₇ oxide", "family": "amorphous high-κ oxides", "design": {"base": "Hf", "second": "Si", "second_percent": 37, "third": null, "third_percent": 0, "fourth": null, "fourth_percent": 0, "nitrogen": 0}, "nominal_atomic_percent": {"Hf": 21.0, "O": 66.67, "Si": 12.33}, "method": "One cell of this glass, which learned potentials quenched from the melt and DFT then relaxed. One cell's values scatter about the glass's. Springs kept the hot anions from pairing. So fast a quench leaves more disorder than a real glass has, and the composition may really crystallise or unmix. VASP then calculated the cells in r²SCAN+rVV10 at one k-point, without spin. A learned potential proposes how the ions follow a strain or a field, and directions in which it slides are pinned. That can leave one cell's modulus a fifth too high. The moduli are Voigt's averages, an upper bound. Neighbours are counted within 1.32 times the cation's usual distance to its three nearest anions, and their means are over the cations. The mean bond length averages each kind of bond's median. The formation energy is from the elements' crystals and molecules, with no correction. The electrons' responses are plain r²SCAN's. The spectrum is of independent electrons on a finer mesh, with the empty bands raised by HSE06's shift. Tauc's line is fitted where α is 30,000 to 200,000 per cm, and no gap is given where it ends well below the cells' lowest transitions. The index is at 633 nm, from ε∞ in a finite field, with that spectrum's dispersion.", "check_against_measurements": {"summary": "Against measurements on dense films and bulk glasses of oxides and oxynitrides, this method's mean error, and its root-mean-square error in a change, were: density 1% low and 5% (45 cases); Young's modulus 18% low and 21% (29 cases); index 1% high and 3% (34 cases); dielectric constant κ 3% low and 37% (76 cases); Tauc gap 13% low and 23% (31 cases, and 1 with no value). Over amorphous materials of all sorts, they were 1% high and 2% for 50 bond lengths, and 1% high and 13% for 53 coordination numbers. No formation energy or thermal conductivity was compared.", "properties": {"density": {"bar": "met", "least_change_taken_as_resolved": "12%"}, "Young's modulus": {"bar": "missed, with an error in a change of 21% (23% among films), against a bar of 11% and 64% for predicting no change", "least_change_taken_as_resolved": "26%"}, "refractive index": {"bar": "missed, with an error in a change of 4.1% among films, against a bar of 3.5% and 19% for predicting no change", "least_change_taken_as_resolved": "7%"}, "dielectric constant κ": {"bar": "missed, with an error in a change of 37% (45% among films), against a bar of 15% and 90% for predicting no change", "least_change_taken_as_resolved": "57%"}, "Tauc gap": {"bar": "missed, with an error in a change of 23%, against a bar of 9% and 39% for predicting no change", "least_change_taken_as_resolved": "26%"}, "mean bond length": {"bar": "missed, with an error in a change of 2.7% among films, against a bar of 2% and 22% for predicting no change", "least_change_taken_as_resolved": "4%"}, "mean coordination number": {"bar": "missed, with an error in a change of 13% (15% among films), against a bar of 10% and 69% for predicting no change", "least_change_taken_as_resolved": "17%"}}}, "atoms_in_the_cell": {"Hf": 21, "O": 68, "Si": 13}, "density_g_per_cm3": 6.785, "youngs_modulus_gpa": 105.513, "mean_coordination": 5.265, "mean_bond_length_angstrom": 1.964, "formation_energy_ev_per_atom": -3.403, "bulk_modulus_gpa": 69.33, "shear_modulus_gpa": 42.329, "failures": [], "structure_from_the_learned_potential": {"cubic_cell_side_angstrom": 10.858, "positions_angstrom": {"Hf": [[0.261, 8.711, 6.089], [6.037, 3.113, 9.693], [2.86, 3.352, 7.308], [7.771, 6.247, 8.244], [4.535, 6.391, 3.179], [9.972, 9.989, 1.414], [3.853, 3.097, 2.358], [7.38, 1.177, 1.813], [6.299, 0.534, 6.941], [6.868, 9.5, 9.657], [0.409, 4.972, 5.454], [5.974, 8.313, 6.0], [4.834, 0.593, 3.932], [9.311, 0.454, 4.677], [10.045, 7.128, 0.66], [2.209, 8.956, 2.538], [6.541, 8.81, 2.025], [0.268, 1.37, 7.558], [4.129, 6.109, 6.936], [0.155, 4.598, 9.567], [1.72, 0.672, 4.57]], "O": [[5.622, 0.507, 9.233], [3.812, 4.931, 8.639], [7.748, 4.304, 2.899], [9.853, 8.581, 7.681], [8.529, 8.406, 1.516], [5.522, 1.936, 5.446], [7.14, 2.391, 7.918], [3.131, 0.468, 10.461], [1.971, 4.693, 10.301], [0.236, 8.478, 2.086], [2.771, 8.524, 0.665], [6.261, 10.579, 2.921], [9.571, 2.149, 9.011], [9.108, 4.484, 7.919], [0.795, 1.709, 10.332], [3.932, 8.178, 6.618], [0.123, 1.312, 3.801], [3.471, 10.544, 7.966], [0.229, 10.676, 8.7], [0.015, 6.799, 5.593], [8.505, 10.413, 9.05], [4.977, 4.235, 3.83], [10.246, 6.348, 9.642], [3.718, 8.139, 9.103], [6.831, 4.814, 9.272], [1.18, 4.712, 3.712], [1.651, 8.63, 7.516], [7.894, 7.278, 6.165], [8.147, 2.028, 3.831], [4.468, 3.745, 0.089], [1.472, 9.462, 4.524], [3.163, 10.647, 3.214], [3.26, 2.108, 4.03], [3.186, 5.042, 2.13], [9.472, 9.031, 4.799], [8.639, 5.83, 1.047], [5.442, 8.585, 0.161], [0.077, 0.042, 6.036], [10.189, 8.992, 10.432], [1.145, 10.699, 1.347], [6.411, 6.538, 2.306], [7.697, 7.701, 9.497], [4.567, 8.307, 2.715], [8.807, 10.71, 2.849], [0.918, 3.461, 7.948], [9.501, 2.143, 6.587], [5.475, 1.953, 2.387], [8.746, 6.59, 3.645], [9.621, 4.093, 4.868], [2.398, 2.194, 1.431], [6.994, 8.444, 4.176], [9.394, 1.095, 0.749], [0.668, 5.972, 1.405], [2.03, 1.722, 6.437], [2.406, 7.008, 3.27], [7.115, 3.971, 5.411], [7.135, 10.398, 0.644], [4.665, 4.113, 6.441], [5.915, 6.683, 7.533], [5.226, 10.267, 5.538], [3.989, 2.226, 8.603], [2.302, 5.115, 6.392], [7.098, 2.427, 0.237], [10.069, 3.654, 0.129], [4.959, 6.594, 5.095], [6.272, 9.442, 7.674], [4.102, 6.328, 0.023], [7.869, 0.141, 6.034]], "Si": [[9.9, 9.587, 8.923], [1.87, 1.017, 0.509], [8.237, 3.597, 4.265], [7.895, 5.84, 2.441], [4.007, 0.676, 9.141], [5.556, 3.571, 5.204], [3.981, 7.932, 10.697], [8.689, 2.908, 7.78], [10.077, 2.108, 10.599], [3.554, 4.935, 10.273], [1.712, 5.69, 2.556], [8.423, 7.792, 4.687], [3.153, 8.95, 7.823]]}}, "structure_relaxed_by_dft": {"cubic_cell_side_angstrom": 10.837, "positions_angstrom": {"Hf": [[0.268, 8.654, 6.077], [6.013, 3.125, 9.666], [2.9, 3.368, 7.265], [7.79, 6.263, 8.23], [4.511, 6.38, 3.196], [9.928, 9.982, 1.394], [3.83, 3.095, 2.366], [7.366, 1.189, 1.822], [6.287, 0.53, 6.929], [6.86, 9.5, 9.646], [0.405, 4.881, 5.591], [5.967, 8.307, 5.984], [4.822, 0.587, 3.915], [9.298, 0.431, 4.673], [10.021, 7.11, 0.67], [2.2, 8.936, 2.536], [6.541, 8.784, 2.029], [0.269, 1.371, 7.521], [4.137, 6.131, 6.958], [0.101, 4.596, 9.438], [1.728, 0.658, 4.589]], "O": [[5.622, 0.52, 9.247], [3.864, 4.879, 8.635], [7.731, 4.259, 2.865], [9.822, 8.585, 7.655], [8.523, 8.356, 1.551], [5.535, 1.934, 5.423], [7.112, 2.388, 7.886], [3.13, 0.504, 10.468], [1.928, 4.698, 10.195], [0.23, 8.475, 2.074], [2.756, 8.493, 0.658], [6.245, 10.565, 2.889], [9.573, 2.199, 8.955], [9.095, 4.488, 7.829], [0.795, 1.757, 10.273], [3.933, 8.185, 6.604], [0.135, 1.29, 3.8], [3.477, 10.507, 7.987], [0.233, 10.677, 8.693], [10.824, 6.715, 5.704], [8.477, 10.439, 9.002], [4.974, 4.231, 3.823], [10.183, 6.339, 9.595], [3.719, 8.051, 9.072], [6.854, 4.805, 9.245], [1.21, 4.706, 3.831], [1.64, 8.602, 7.527], [7.894, 7.268, 6.156], [8.131, 2.002, 3.826], [4.426, 3.712, 0.111], [1.487, 9.419, 4.536], [3.141, 10.632, 3.2], [3.25, 2.099, 4.053], [3.147, 5.024, 2.157], [9.485, 8.985, 4.768], [8.609, 5.81, 1.024], [5.424, 8.581, 0.165], [0.083, 0.023, 6.034], [10.132, 8.976, 10.403], [1.116, 10.69, 1.308], [6.385, 6.513, 2.311], [7.686, 7.711, 9.497], [4.554, 8.296, 2.726], [8.778, 10.682, 2.846], [0.862, 3.556, 7.72], [9.463, 2.113, 6.536], [5.459, 1.956, 2.383], [8.718, 6.54, 3.639], [9.635, 4.06, 4.821], [2.349, 2.215, 1.453], [6.996, 8.434, 4.161], [9.386, 1.128, 0.744], [0.635, 5.941, 1.467], [2.058, 1.697, 6.456], [2.391, 7.003, 3.289], [7.132, 3.971, 5.394], [7.208, 10.356, 0.651], [4.679, 4.113, 6.43], [5.938, 6.686, 7.53], [5.21, 10.251, 5.52], [3.992, 2.225, 8.575], [2.365, 5.157, 6.391], [7.076, 2.406, 0.216], [10.034, 3.7, 0.086], [4.967, 6.593, 5.102], [6.242, 9.435, 7.671], [4.087, 6.288, 0.055], [7.848, 0.099, 6.013]], "Si": [[9.87, 9.593, 8.898], [1.844, 1.048, 0.503], [8.244, 3.579, 4.239], [7.867, 5.806, 2.422], [4.006, 0.686, 9.143], [5.571, 3.571, 5.192], [3.975, 7.892, 10.682], [8.654, 2.909, 7.714], [10.047, 2.147, 10.563], [3.522, 4.906, 10.256], [1.678, 5.662, 2.628], [8.418, 7.758, 4.67], [3.147, 8.92, 7.827]]}}, "run_times": ["melt and quench on the learned potential PET-MAD-S 1.6 (with VASP's single points, to correct its pressure), 6 runs (99 to 102 atoms): 6,212 to 6,735 s each on 4 vCPUs (AMD EPYC).", "r²SCAN+rVV10 relaxation in VASP, 6 runs (99 to 102 atoms): 261 to 898 s each on 16 vCPUs (AMD EPYC, Intel Xeon).", "r²SCAN response to a field in VASP, 4 runs (99 to 102 atoms): 1,062 to 1,777 s each on 16 vCPUs (AMD EPYC).", "r²SCAN+rVV10 force constants in VASP, 4 runs (99 to 102 atoms): 595 to 859 s each on 16 vCPUs (AMD EPYC, Intel Xeon).", "r²SCAN+rVV10 elastic constants in VASP, 6 runs (99 to 102 atoms): 763 to 1,126 s each on 16 vCPUs (AMD EPYC, Intel Xeon).", "HSE06 levels in VASP, 4 runs (99 to 102 atoms): 181 to 323 s each on 16 vCPUs (AMD EPYC).", "r²SCAN optical spectrum in VASP, 4 runs (99 to 102 atoms): 579 to 737 s each on 16 vCPUs (AMD EPYC)."]}